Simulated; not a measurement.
{"formula": "WRhZn", "space_group": "P4/nmm", "property": "relaxed structure and formation energy", "method": {"name": "r²SCAN", "program": "dft", "known_error": "On alloys and other crystals with few anions or none in our tests, it missed measured formation enthalpies by 0.05 eV per atom and volumes by 1.5% on average. Its competing phases and elements may have used any of our builds. Put on one zero, their energies agreed within 0.13 meV per atom in nine of ten, but about one magnetic run in fifty ended in another state."}, "notes": ["A learned potential took the relaxation's first steps, and DFT finished it. No distortion of lower symmetry was looked for, except any that an order of spins or orbitals brings, so the crystal may be unstable against one.", "The values with spin–orbit coupling rest on a further run, with no atom moved. All the others leave it out.", "The hull is built from a list of measured and predicted phases of these elements, in the same method. Most of those were relaxed by a learned potential and then loosely by DFT, which in a few left the potential's cell as it was.", "In our tests the cohesive energies of 22 transition metals missed by 0.4 eV per atom on average, and a compound carries its elements' errors in proportion.", "The states at the Fermi level are averaged over about 0.1 eV.", "The formation energy is relative to bcc W, fcc Rh and hcp Zn.", "Our list of phases has no other structure of this formula, so none was compared."], "structure": {"origin_choice": 2, "cell": {"a": 2.788, "c": 11.059}, "sites": [["W", "2c", 0.25, 0.25, 0.0973], ["Rh", "2c", 0.25, 0.25, 0.738], ["Zn", "2c", 0.25, 0.25, 0.4174]], "relaxed_in": "r²SCAN", "before_relaxation": {"source": "a calculated one from the Alexandria database", "space_group": "P4/nmm", "origin_choice": 2, "cell": {"a": 2.812, "c": 11.24}, "sites": [["W", "2c", 0.25, 0.25, 0.0956], ["Rh", "2c", 0.25, 0.25, 0.7413], ["Zn", "2c", 0.25, 0.25, 0.415]]}}, "values": {"formation_energy_eV_per_atom": -0.22, "energy_above_hull_meV_per_atom": 99, "cohesive_energy_eV_per_atom": 5.18, "band_gap_eV": 0.0, "states_at_fermi_level_per_eV_per_atom": 0.3, "unenhanced_sommerfeld_coefficient_mJ_per_K2_per_mol_of_atoms": 0.7, "density_g_per_cm3": 13.6, "volume_Å3_per_atom": 14.33, "magnetic_order": "none", "formation_energy_with_spin_orbit_eV_per_atom": -0.214, "band_gap_with_spin_orbit_eV": 0.0, "states_at_fermi_level_with_spin_orbit_per_eV_per_atom": 0.3, "dimensions_of_bonding": 3, "is_polar": false, "nearest_neighbours_Å": {"Rh–Zn": 2.62, "W–Rh": 2.68}, "neighbours": {"W": "4 Rh at 2.68 Å and 8 W (4 at 2.79 and 4 at 2.92 Å) [cuboctahedron]", "Rh": "4 Zn at 2.62 Å, 4 W at 2.68 Å and 4 Rh at 2.79 Å [cuboctahedron]", "Zn": "4 Rh at 2.62 Å and 8 Zn (4 at 2.69 and 4 at 2.79 Å) [cuboctahedron]"}, "shortest_distances_of_other_pairs_Å": {"W–Zn": 3.54}, "lowest_mixture_of_other_formulas": [{"formula": "WRh6Zn5", "space_group": "Cmmm", "share_of_atoms": 0.571, "formation_energy_eV_per_atom": -0.452, "structure_is_by_analogy": true}, {"formula": "W", "share_of_atoms": 0.286}, {"formula": "RhZn2", "space_group": "Cmcm", "share_of_atoms": 0.143, "formation_energy_eV_per_atom": -0.428, "structure_is_from": "Alexandria"}], "energy_above_that_mixture_meV_per_atom": 99}, "notes_on_the_results": {"notes": ["No lower state came from starting with parallel spins."]}, "run_times": {"relaxation_and_ground_state": ["The learned potential PET-MAD, first guess at the structure, which DFT may not use (6 atoms): 13 s on 4 vCPUs (AMD EPYC).", "r²SCAN single point, 5 runs (6 atoms): from 4 s (98 k-points, spin-polarised) to 14 s (392 k-points, spin-polarised, light settings) on 4 vCPUs (AMD EPYC), summing to 33 s.", "r²SCAN relaxation (6 atoms, 484 k-points, 6 steps): 16 s on 4 vCPUs (AMD EPYC).", "r²SCAN relaxation (6 atoms, 972 k-points, 4 steps): 8 s on 16 vCPUs (AMD EPYC).", "r²SCAN single point with band energies (6 atoms, 512 k-points, bands at 241 k-points): 14 s on 4 vCPUs (AMD EPYC).", "r²SCAN single point with density of states (6 atoms, 363 k-points, 2,904-point k-mesh for the density of states): 12 s on 4 vCPUs (AMD EPYC).", "r²SCAN+SOC single point with density of states (6 atoms, 363 k-points, 2,904-point k-mesh for the density of states): 14 s on 16 vCPUs (AMD EPYC).", "Together these used 12 vCPU-minutes."]}}